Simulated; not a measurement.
{"formula": "BaPdGaGe2", "space_group": "I-4m2", "property": "electric field gradients and quadrupole couplings", "method": {"name": "r²SCAN", "program": "our DFT code", "known_error": "In our tests on 74 crystals, 83 quadrupole couplings of various elements lay typically 10% from the measured ones, and within 25% four times in five, though small ones can be far off."}, "notes": ["The gradients are for atoms at rest. Vzz is the tensor's principal value of largest size. A coupling is the size of eQVzz/h, for the isotope's tabulated quadrupole moment Q (Stone, IAEA, INDC(NDS)-0833, 2021).", "The gradient at Pd is what is left of large parts that cancel. In our repeats of gradients over 0.3 × 10²¹ V/m² that passed our other checks, our DFT code's and VASP's sizes differed by over a quarter at 3 of 36 sites of Pd and 12 of 55 of Pt."], "caution": "Some of these results are doubtful; see the notes after them.", "structure": {"cell": {"a": 4.45, "c": 10.941}, "sites": [["Ba", "2a", 0, 0, 0], ["Pd", "2c", 0, 0.5, 0.25], ["Ga", "2d", 0, 0.5, 0.75], ["Ge", "4e", 0, 0, 0.3745]], "relaxed_in": "r²SCAN", "starting_structure": "a calculated one from the Alexandria database"}, "values": {"sites": {"Ba": {"Vzz_1e21_V_per_m2": 0.45, "asymmetry": 0.0, "isotope": "137Ba", "quadrupole_coupling_size_MHz": 2.55, "highest_NQR_line_MHz": 1.27}, "Pd": {"Vzz_1e21_V_per_m2": -2.77, "asymmetry": 0.0, "isotope": "105Pd", "quadrupole_coupling_size_MHz": 44.3, "highest_NQR_line_MHz": 13.3}, "Ga": {"Vzz_1e21_V_per_m2": -4.38, "asymmetry": 0.0, "Vzz_axis": "along c", "isotope": "69Ga", "quadrupole_coupling_size_MHz": 18.1, "highest_NQR_line_MHz": 9.05}, "Ge": {"Vzz_1e21_V_per_m2": -7.57, "asymmetry": 0.86, "isotope": "73Ge", "quadrupole_coupling_size_MHz": 35.9, "highest_NQR_line_MHz": 5.6}}}, "ground_state": {"method": "r²SCAN", "program": "our DFT code", "energy_above_hull_meV_per_atom": 76, "magnetic_order": "none"}, "notes_on_the_results": {"notes": ["By Löwdin's projections, Ga's p orbital along the axis of Vzz holds 0.72 electrons, and the two across it 0.65 each on average. These counts move charge from anions to cations, so they compare only between sites with like neighbours, and to about 0.03 electron. In our tests an imbalance of under 0.2 electron followed the gradient poorly.", "At Ba, Pd and Ge, a coarser mesh of k-points may change the gradient by up to a quarter, or by 0.04 × 10²¹ V/m² where it is small.", "Where the asymmetry is near 1, Vzz's sign and axis say little."]}, "run_times": {"this_property": ["Our DFT code, r²SCAN single point with electric field gradients, 2 runs (5 atoms): 18 s (1,600 k-points) and 33 s (3,888 k-points) on 4 vCPUs (AMD EPYC).", "Our DFT code, r²SCAN single point (5 atoms, 864 k-points): 18 s on 4 vCPUs (AMD EPYC).", "Together these used 4.6 vCPU-minutes."]}}